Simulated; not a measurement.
{"molecule": "Zn(allyl)Me", "what": "The cross section and rate for the ionisation of (allyl)(methyl)zinc by electrons, with its polarisability, in the gas", "formula": "C4H8Zn", "ligands": {"allyl": "allyl", "Me": "methyl"}, "about": "Each species is calculated as one molecule in vacuum, in its lowest form found. Molecules are chosen to fill series, and some have never been made.", "series": ["The ions of M(allyl)Me, in the gas", "The ions of ZnMeX, in the gas", "The ions of Zn(allyl)X, in the gas", "The ions of Zn(allyl)₂₋ₙMeₙ, in the gas"], "method": {"structure": "The lowest form found of the neutral, a singlet, from starts that the learned potential OrbMol-v2 proposed. It was relaxed in ωB97X-D3(BJ), in PySCF.", "cross_section": "The binary-encounter-Bethe (BEB) model of Kim and Rudd (Phys. Rev. A 50, 3954), a formula with no fitted constant, on the binding and kinetic energies of Hartree–Fock orbitals from PySCF 2.15.1. Those are in def2-TZVP. The level with the largest share (99%) of the orbital that ωB97X-D3(BJ)'s ion lacks is moved to ωB97M-V's vertical ionisation energy, as is any that lies above that, and the others keep Hartree–Fock's energies, which are often too deep. The rates depend strongly on those levels, so they're rougher than the peak. It's the total over all the ions that a collision gives, but leaves out excitation followed by autoionisation. Orbitals of like energies are listed together. Atoms beyond Ne have that basis uncontracted, and SBKJC core potentials, after Huo and Kim (Chem. Phys. Lett. 319, 576). Ionisation from those cores is left out.", "on_G₀W₀'s_levels": "The same sum, on ωB97X-D3(BJ)'s orbitals in that basis, with their binding energies from PySCF's G₀W₀ (density-fitted, by analytic continuation), and with no level moved. Each estimates a band of the photoelectron spectrum, without spin–orbit coupling, though beyond about 20 eV a real band often breaks up into satellites. Levels that DFT puts deeper than 40 eV only keep DFT's energies, and are marked so. A level's make-up is Löwdin's, in the free atoms' orbitals.", "dipole_and_polarisability": "ωB97M-V without its VV10 term, in PySCF, with all electrons in x2c-TZVPPall and diffuse functions. The polarisability is the electronic part alone, from the dipole in small static fields."}, "checks_against_measurements": ["On 13 measured peak cross sections of main-group molecules (etchants, CO2 and halides of Si, Ga, Ge and Sn), BEB on Hartree–Fock's levels is off by a mean of 1.54 Å² (20.6%), and it misses the limits that were set beforehand (20% in values, 50% in their differences, and 85% of those with the right sign). Its mean signed error is -9.8%, and its largest is 3.71 Å². Its differences between related molecules are 38% off, and 10 of the 11 that are clearly not zero have the right sign. On those 13, BEB on G₀W₀'s levels is off by 22.7%, and misses the limits too. On 7 more (alcohols, oxides of nitrogen and C2H2), which are too few to judge, the two are off by 12.5% and 20.6%, or 16.1% and 19.5% with a rough value for SiMe4.", "The rates, and the cross sections away from the peak, aren't checked.", "On 240 measured photoelectron bands up to 20 eV, of 50 small closed-shell molecules with no metal (matched in order), G₀W₀ is off by a mean of 0.24 eV (1.6%) and at most 1.0 eV, which passes the limit of 3% that was set beforehand. On 58 measured first bands of closed shells, many with heavy atoms, G₀W₀ is off by a mean of 0.15 eV (1.3%) and at most 0.5 eV, which passes the limit of 3% that was set beforehand. Radicals' aren't checked.", "On 16 measured polarisabilities (of hydrides, halides, three metallocenes and OsO4), ωB97M-V is off by a mean of 0.31 Å³ (3.6%), which passes the limit of 6% that was set beforehand, as do its trends. It had no case like this one, so this counts as unchecked."], "vertical_ionisation_energy_eV": {"ωB97M-V": 8.34, "PBE0-D3(BJ)": 8.14, "r²SCAN-D4": 8.04, "B2GP-PLYP-D3(BJ)": 8.3, "CCSD(T)": 8.46}, "Hartree–Fock_orbitals_[binding_eV,kinetic_eV,electrons]": [[8.5, 30.2, 2, "moved to the ionisation energy"], [10.7, 29.7, 2], [12.5, 32.2, 2], [13.1, 31.4, 2], [13.9, 33.5, 2], [14.3, 27.8, 4], [15.5, 33.0, 2], [16.9, 29.2, 2], [20.0, 66.7, 2], [20.9, 243.9, 2], [21.4, 296.2, 8], [24.4, 35.3, 2], [24.8, 50.7, 2], [28.5, 39.7, 2], [105.9, 151.2, 6], [158.2, 79.2, 2], [305.0, 435.9, 8]], "BEB_cross_section_Å²": {"10 eV": 0.359, "12 eV": 0.925, "15 eV": 2.26, "20 eV": 5.13, "30 eV": 9.27, "50 eV": 12.7, "70 eV": 13.4, "100 eV": 13.1, "200 eV": 10.6, "500 eV": 6.49, "1000 eV": 4.05}, "its_peak": {"eV": 74, "Å²": 13.5}, "BEB_rate_coefficient_for_Maxwellian_electrons_m³_per_s": {"kT = 2 eV": {"value": 5.1e-16, "with_the_methods'_highest_and_lowest_ionisation_energies": [4.8e-16, 5.9e-16]}, "kT = 3 eV": {"value": 3.4e-15, "with_the_methods'_highest_and_lowest_ionisation_energies": [3.3e-15, 3.7e-15]}, "kT = 5 eV": {"value": 2e-14, "with_the_methods'_highest_and_lowest_ionisation_energies": [1.9e-14, 2.1e-14]}, "kT = 10 eV": {"value": 9.6e-14, "with_the_methods'_highest_and_lowest_ionisation_energies": [9.5e-14, 9.8e-14]}}, "on_G₀W₀'s_levels": {"G₀W₀_levels_[binding_eV,kinetic_eV,electrons,make-up]": [[8.5, 32.2, 2, "91% C 2p"], [10.4, 31.9, 2, "82% C 2p"], [12.0, 35.1, 2, "61% C 2p, 27% H 1s"], [12.2, 40.1, 2, "61% C 2p, 22% H 1s"], [13.0, 45.1, 2, "62% C 2p, 28% H 1s"], [13.5, 38.5, 2, "56% C 2p, 38% H 1s"], [13.6, 31.9, 2, "59% C 2p, 37% H 1s"], [14.3, 37.7, 2, "70% C 2p, 24% H 1s"], [15.6, 48.6, 2, "60% C 2p, 26% H 1s"], [16.6, 268.9, 6, "88% Zn 3d"], [16.8, 302.4, 4, "99% Zn 3d"], [18.3, 43.2, 2, "36% C 2p, 31% H 1s"], [21.5, 37.0, 2, "51% C 2s, 30% H 1s"], [21.7, 40.8, 2, "50% C 2s, 34% H 1s"], [24.5, 40.0, 2, "69% C 2s"], [90.3, 150.6, 6, "100% Zn 3p", "DFT's"], [137.6, 78.8, 2, "99% Zn 3s", "DFT's"], [279.1, 435.5, 8, "99% C 1s", "DFT's"]], "BEB_cross_section_Å²": {"10 eV": 0.298, "12 eV": 0.879, "15 eV": 2.49, "20 eV": 5.6, "30 eV": 10.1, "50 eV": 13.8, "70 eV": 14.6, "100 eV": 14.3, "200 eV": 11.7, "500 eV": 7.22, "1000 eV": 4.51}, "its_peak": {"eV": 76, "Å²": 14.6}, "BEB_rate_coefficient_for_Maxwellian_electrons_m³_per_s": {"kT = 2 eV": 5e-16, "kT = 3 eV": 3.6e-15, "kT = 5 eV": 2.1e-14, "kT = 10 eV": 1e-13}, "agreement": "Its first level, at 8.49 eV, is 2% above ωB97M-V's vertical ionisation energy. Its peak is 9% above that on Hartree–Fock's levels, and its rate at kT = 3 eV is 4% above theirs."}, "in_ωB97M-V": {"dipole_moment_D": 0.92, "mean_polarisability_Å³": 11.8}, "atoms_in_ωB97X-D3(BJ)_Å": "Zn 0.000 0.000 0.000; C -1.618 -1.101 -0.100; C -1.219 -2.521 -0.354; C -1.204 -3.146 -1.539; H -2.190 -1.010 0.839; H -2.255 -0.717 -0.916; H -0.873 -3.086 0.524; H -1.539 -2.642 -2.454; H -0.865 -4.181 -1.633; C 1.626 1.059 0.064; H 2.123 1.092 -0.920; H 2.347 0.642 0.787; H 1.415 2.099 0.366", "run_times": ["ωB97X-D3(BJ) relaxations of a neutral species, with its vibrations, and its single points in four functionals and with spin–orbit coupling, and its ions at that structure, its Hartree–Fock orbitals and its dipole in small fields, in PySCF (13 atoms): 358 s on 4 vCPUs (AMD EPYC).", "ωB97X-D3(BJ) single points of a neutral and its cation, with the neutral's Hartree–Fock orbitals and G0W0 levels, in PySCF (13 atoms): 85 s on 4 vCPUs (AMD EPYC)."]}